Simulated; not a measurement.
{"formula": "TcCl3", "space_group": "R-3m", "property": "magnetic ground state among collinear orders", "method": {"name": "r²SCAN+rVV10", "program": "dft", "known_error": "On insulators without a U in our tests, it told rightly whether a magnet has a net moment or is an antiferromagnet in 124 of 135, missed measured ordered moments by 0.4 μB on average, and gave an order to 9 of 22 that really have none. Its competing phases and elements may have used one too. Put on one zero, their energies agreed within 0.13 meV per atom in nine of ten, but about one magnetic run in fifty ended in another state."}, "notes": ["The moments are spins alone, and a site's is that within a sphere whose radius is about 0.4 of its atom's shortest bond. That holds only a third to three quarters of a 4d or 5d ion's spin.", "A label such as Cl1 counts that element's sites, in the structure's order.", "Without a U, the gap in r²SCAN+rVV10 of a compound with moments on an open d shell can be several times too narrow."], "caution": "Some of these results are doubtful; see the notes after them.", "structure": {"cell": {"a": 10.191, "c": 19.999}, "sites": [["Tc", "18h", 0.0797, 0.9203, 0.2731], ["Cl", "18h", 0.1051, 0.8949, 0.1632], ["Cl", "18h", 0.1056, 0.8944, 0.3898], ["Cl", "18h", 0.1556, 0.8444, 0.7239]], "relaxed_in": "r²SCAN+rVV10", "starting_structure": "a measured one from the Crystallography Open Database"}, "values": {"magnetic_order": "antiferromagnetic", "kind_of_order_is_decided_in_this_method": true, "net_moment_μB_per_formula_unit": 0.0, "site_moments_μB": {"Tc": [0.87, -0.87, 0.44, -0.44], "Cl1": [0.1, -0.1, 0.05, -0.05]}, "list_of_orders": [{"order": "the ground state's order (spins opposed in 2/3 of the Tc–Tc pairs at 2.44 Å and all at 3.90 Å)", "energy_meV_per_magnetic_atom": -36}, {"order": "spins opposed in 2/3 of the Tc–Tc pairs at 2.44 Å and none at 3.90 Å", "energy_meV_per_magnetic_atom": -36}, {"order": "no moments", "energy_meV_per_magnetic_atom": 0}]}, "ground_state": {"method": "r²SCAN+rVV10", "program": "dft", "energy_above_hull_meV_per_atom": 0}, "notes_on_the_results": {"notes": ["By their coarse meshes of k-points, the list's energies can be several meV off.", "Spins are opposed in 2/3 of the Tc–Tc pairs at 2.44 Å. The spins form alternating (101) layers, 1.8 to 2.4 Å apart.", "This is the lowest state found from 21 collinear starts. The list's distances and energies, per Tc, are from rougher runs with fewer k-points, on one structure close to the final one. With the two compared states relaxed and with the full k-points, this state lies 25 meV per Tc below the state without moments.", "In its magnetic order, a distortion strains the crystal by up to 0.4% and shifts atoms by up to 0.04 Å, which is averaged out in the structure that is given. Before that averaging, 2/3 of Tc has 5 Cl at 2.24 to 2.63 Å and 1/3 has 5 Cl at 2.24 to 2.58 Å."]}}